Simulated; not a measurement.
{"formula": "AlTi2O4", "space_group": "I-4", "property": "Bader charges", "method": {"name": "r²SCAN+U (U = 1.4 eV on Ti), with Bader's analysis of the density", "program": "our DFT code", "known_error": "In our tests on over 100 crystals, our DFT code's and VASP's mean charges of an element differed by 0.01 e in the median, and by about 0.3 e at most, in perchlorates, where our DFT code's match a calculation with all the electrons."}, "notes": ["A Bader charge is not an oxidation state: in a salt it's usually smaller, and in an alloy it also counts how the atoms share the space.", "Our own script averages the atoms' charges, and gives any maximum of the density on a bond between two like atoms of a non-metal or metalloid to those atoms.", "The remaining notes are on the crystal's structure and ground state.", "r²SCAN+U can choose the wrong magnetic order, or give one to a crystal that really has none.", "A U can give moments to a compound with one d electron that really has none, as it does the metal SrVO₃, and VO₂, whose ions really pair.", "With a U, an order of the d orbitals can distort a crystal far more than it really does."], "caution": "The crystal's structure or ground state is in some doubt; see the notes after the results.", "values": {"mean_charges_e": {"Al": 2.56, "Ti": 1.81, "O": -1.55}, "mean_basin_volumes_Å3": {"Al": 3.7, "Ti": 8.7, "O": 13.2}}, "structure": {"cell": {"a": 5.915, "c": 8.44}, "sites": [["Al", "2a", 0, 0, 0], ["Al", "2c", 0, 0.5, 0.25], ["Ti", "8g", 0.0006, 0.2431, 0.6255], ["O", "8g", 0.0073, 0.2463, 0.8763], ["O", "8g", 0.0078, 0.7417, 0.3744]], "relaxed_in": "r²SCAN+U (U = 1.4 eV on Ti)", "starting_structure": "a calculated one from the Open Quantum Materials Database"}, "ground_state": {"method": "r²SCAN+U", "program": "our DFT code", "energy_above_hull_meV_per_atom": 12, "magnetic_order": "antiferromagnetic"}, "notes_on_the_results": {"notes": ["The remaining notes are on the crystal's structure and ground state.", "The crystal's structure is within 0.1 Å of space group Fd-3m.", "The crystal's relaxation began in space group Fd-3m with 14 atoms in the primitive cell, and didn't keep that symmetry.", "Learned potentials relaxed some other structures of this formula and put them higher, and DFT didn't calculate them, so one may still be lower.", "The lowest calculated mixture of competing phases rests on the fitted energy of Ti, with which that metal's compounds are usually off by 0.1 eV for each of its atoms, and seldom by over 0.3. Alloys and other metal-rich compounds of Ti are left out in r²SCAN+U, and one of them might lower the mixture."]}, "run_times": {"this_property": ["Our DFT code, r²SCAN+U single point with Bader charges (28 atoms, 150 k-points, spin-polarised): 87 s on 16 vCPUs (AMD EPYC)."]}}